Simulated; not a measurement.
{"formula": "Lu0.5Bi1.5Ru2O7", "space_group": "Fd-3m", "property": "random alloy", "of": {"alloy": "(Lu1-xBix)2Ru2O7", "x": 0.75}, "method": {"name": "r²SCAN on a special quasirandom cell of 88 atoms, at 0 K and without the entropy of mixing; the gap is HSE06's without spin–orbit coupling, from that cell's highest filled level to its lowest empty one", "program": "The DFT code, and icet 4.0 for the arrangement", "known_error": "In our one test on a magnet of a 4d or 5d metal HSE06's gap was about 2 eV wider than the measured one, and in 44 magnetic insulators of 3d metals it missed by 0.7 eV on average."}, "notes": ["The gap is that of one small arrangement, whose outermost levels may lie on a few atoms, so it can differ in a larger cell.", "In our tests two codes' mixing energies differed by up to 1.3 meV per atom, which here would be 0.04 eV in the interaction parameter.", "Without a U, r²SCAN's gap in a compound with moments on an open d shell can be several times too narrow, or missing.", "HSE06 can hold up the moments of an open d shell, and open a false gap in a compound that is really a metal, or make a real gap far too wide.", "r²SCAN can choose the wrong magnetic order for an end member, or give one to a crystal that really has none.", "Spin–orbit coupling is left out, though it is strong on Ru, and can change or remove the moments, and with them the order and any gap.", "The cell holds only 4 Lu atoms, so it is a rough stand-in for a random alloy.", "The distances are means over each shared site's 8 nearest atoms."], "structure": {"origin_choice": 2, "cell": {"a": 10.298}, "sites": [[{"Lu": 0.25, "Bi": 0.75}, "16c", 0, 0, 0], ["Ru", "16d", 0.5, 0.5, 0.5], ["O", "8a", 0.125, 0.125, 0.125], ["O", "48f", 0.4212, 0.125, 0.125]], "relaxed_in": "r²SCAN", "starting_structure": "one between the relaxed Lu2Ru2O7 and Bi2Ru2O7, both begun in the structure of Lu2Ru2O7, which is a calculated one from the Materials Project"}, "values": {"band_gap_eV": 1.14, "mixing_energy_meV_per_atom": -0.8, "interaction_parameter_eV_per_shared_site": -0.023, "formation_energy_eV_per_atom": -1.526, "net_spin_moment_μB_per_atom": 0.0, "mean_sizes_of_spin_moments_in_atomic_spheres_μB": {"Ru": 0.99}, "density_g_per_cm3": 8.7, "volume_Å3_per_atom": 12.41, "volume_above_vegards_law_percent": 1.0, "mean_nearest_neighbour_distances_Å": {"Lu–O": 2.39, "Bi–O": 2.49}}, "ground_state": {"method": "r²SCAN", "program": "dft", "energy_above_hull_meV_per_atom": 5}, "notes_on_the_results": {"notes": ["By a learned potential, Bi2Ru2O7 would distort in this structure and gain 2 meV per atom. Its energy and volume leave that out, while the alloy's cell was free to distort, so the mixing energy may be too low, and the departure from Vegard's law may be the distortion's.", "Among measured and predicted phases the hull is of RuO2 (P4_2/mnm), Bi2O3 (P2_1/c) and Lu2Ru2O7 (Fd-3m), and lies 6 meV per atom below the end members in this structure, from which the mixing energy is taken.", "The mixing energy takes the end members on the cell's own k-points, and would be −0.8 meV per atom with them on their usual meshes. In our tests on small cells of metals, the k-points left errors of up to 4 meV per atom in the mixing energy.", "The cell's spins were started in the antiferromagnetic order that was found for Bi2Ru2O7. No other start was tried, so a lower state may exist, and a real alloy's spins may be disordered. The mixing energy is taken from each end member's own lowest state, which for Lu2Ru2O7 is antiferromagnetic.", "The structure is the supercell's average, in Lu2Ru2O7's symmetry, and the atoms lie up to 0.24 Å from its sites. A learned potential took the relaxation's first steps, and DFT finished it.", "The formation energy is relative to rhombohedral Bi, hcp Lu (ferromagnetic in r²SCAN, unlike the real metal; the moments lower that metal by about 25 meV per Lu atom), hcp Ru and O₂ molecules."]}, "run_times": {"this_property": ["r²SCAN single point, 4 runs (22 atoms): from 10 s (5×5×5 k-mesh, light settings) to 20 s (128 k-points, spin-polarised, light settings) on 4 vCPUs (AMD EPYC), summing to 62 s.", "r²SCAN single point, 10 runs (spin-polarised): from 8 s (22 atoms, 5×5×5 k-mesh, light settings) to 67 s (44 atoms, 245 k-points) on 16 vCPUs (AMD EPYC), summing to 4.5 min.", "r²SCAN relaxation, 3 runs (spin-polarised): from 13 s (22 atoms, 6×6×6 k-mesh, 5 steps) to 1.7 min (44 atoms, 72 k-points, 6 steps) on 16 vCPUs (AMD EPYC), summing to 3.1 min.", "r²SCAN single point with band energies, 2 runs (44 atoms, 72 k-points, spin-polarised): 51 s (bands at 8 k-points) and 97 s (bands at 48 k-points) on 16 vCPUs (AMD EPYC).", "The learned potential PET-MAD, first guess at the structure, which DFT may not use (22 atoms): 11 s on 4 vCPUs (AMD EPYC).", "r²SCAN single point, 13 runs (22 atoms): from 7 s (5×5×5 k-mesh, light settings) to 17 s (4×4×4 k-mesh, spin-polarised) on 4 vCPUs (AMD EPYC), summing to 2.8 min.", "r²SCAN single point, 12 runs (spin-polarised): from 8 s (22 atoms, 5×5×5 k-mesh, light settings) to 11 min (88 atoms, 100 k-points) on 16 vCPUs (AMD EPYC), summing to 17 min.", "r²SCAN relaxation, 7 runs (spin-polarised): from 13 s (22 atoms, 5×5×5 k-mesh, 6 steps) to 8.2 min (88 atoms, 45 k-points, 4 steps) on 16 vCPUs (AMD EPYC), summing to 11 min.", "r²SCAN relaxation, 2 runs (22 atoms, 4×4×4 k-mesh): 11 s (2 steps) and 16 s (6 steps) on 4 vCPUs (AMD EPYC).", "r²SCAN single point with band energies, 4 runs (spin-polarised): from 52 s (22 atoms, 432 k-points, bands at 153 k-points) to 27 min (88 atoms, 100 k-points, bands at 155 k-points) on 16 vCPUs (AMD EPYC), summing to 59 min.", "The learned potential PET-OMat, relaxations of the shaken end members, with the choice of their supercell (88 atoms): 85 s on 4 vCPUs (AMD EPYC).", "icet and the learned potential PET-OMat, search for a special quasirandom structure, and its relaxation to start DFT from (88 atoms): 84 s on 4 vCPUs (AMD EPYC).", "r²SCAN relaxation, unconverged, 3 runs (88 atoms, 45 k-points, spin-polarised, 6 steps): 16 to 18 min each on 16 vCPUs (AMD EPYC), summing to 51 min.", "HSE06 single point with band energies (88 atoms, 8 k-points, bands at 3 k-points, spin-polarised): 12 min on 32 vCPUs (AMD EPYC).", "Together these used 47 vCPU-hours.", "Its runs, timed or not, include those on its pure end members."]}}